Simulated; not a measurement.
{"formula": "Mn2SiO4", "space_group": "Pnma", "property": "sound speeds, the Debye temperature, and rough estimates of the thermal conductivity", "method": {"name": "Christoffel's equation for sound, starting from the crystal as relaxed in vdW-DF2", "program": "VASP 6.6.1", "run_in": "vdW-DF2", "by_quantity": ["Debye temperature, longitudinal speed of sound, transverse speed of sound: vdW-DF2, from the elastic constants"], "in_general": "The elastic constants, from strained cells in the ground state's own method, give the speeds and the Debye temperature. Cahill's model gives the conductivity of a glass, and Slack's formula a rough one for the crystal, with no scattering calculated and the anharmonicity guessed from Poisson's ratio. In our test on 51 measured crystals, with r²SCAN's elastic constants, Slack's was typically off by a factor of 2.6, either way. The ground state's own program gives the stresses. Our own scripts fit the elastic constants to them, and apply the published formulas."}, "caution": "Some of these results are doubtful; see the notes after them.", "values": {"longitudinal_sound_speed_of_a_polycrystal_in_km/s": 6.2, "shear_sound_speed_of_a_polycrystal_in_km/s": 2.82, "Debye_mean_of_the_sound_speeds_in_km/s": 3.1, "highest_sound_speed_in_any_direction_in_km/s": 7.46, "lowest_sound_speed_in_any_direction_in_km/s": 1.55, "acoustic_impedance_of_a_polycrystal_in_MRayl": 24.2, "Debye_temperature_from_the_elastic_constants_in_K": 401, "least_lattice_thermal_conductivity_at_300_K_by_Cahill's_model_in_W/(m_K)": 1.05, "lattice_thermal_conductivity_at_300_K_by_Slack's_formula_in_W/(m_K)": 0.9}, "structure": {"cell": {"a": 10.787, "b": 6.373, "c": 5.002}, "sites": [["Mn", "4a", 0, 0, 0], ["Mn", "4c", 0.2149, 0.25, 0.4849], ["Si", "4c", 0.402, 0.25, 0.929], ["O", "4c", 0.0451, 0.25, 0.7108], ["O", "4c", 0.406, 0.25, 0.2572], ["O", "8d", 0.1642, 0.5411, 0.2891]], "relaxed_in": "vdW-DF2", "starting_structure": "a measured one from the Crystallography Open Database"}, "notes_on_the_results": {"notes": ["Sound, from the elastic constants by VASP's vdW-DF2: in a polycrystal 6.20 km/s lengthwise and 2.82 in shear, from a bulk modulus of 109 GPa, a shear modulus of 31.1 GPa and a density of 3.90 g/cm³. Its acoustic impedance is 24.2 MRayl.", "The three waves' speeds in km/s are 5.97, 3.09 and 1.55 along a; 6.96, 2.97 and 1.55 along b; 7.46, 3.09 and 2.97 along c. Over all directions they range from 1.55 to 7.46.", "Debye temperature: 401 K, from a mean speed of 3.10 km/s, which is over the single crystal's directions and weights the slowest waves most.", "Cahill's model gives 1.05 W/(m K) at 300 K for the conductivity that its lattice would have as a glass, which is roughly the least that it could have.", "Slack's formula gives 0.86 W/(m K) at 300 K, for 28 atoms in the primitive cell and a Grüneisen parameter of 2.31, which is only guessed from Poisson's ratio, 0.37. No scattering of phonons was calculated. That is under the value for a glass, so one of the two estimates has failed here."]}, "run_times": {"this_calculation": ["The learned potential PET-OMat, finite-difference Hessian to precondition DFT's relaxation, 7 runs (28 atoms): 10 to 13 s each on 4 vCPUs (Intel Xeon), summing to 82 s.", "VASP, vdW-DF2 relaxation in a fixed cell for the elastic constants, 7 runs (28 atoms, 60 k-points, spin-polarised): from 16 min (3 steps) to 29 min (5 steps) on 32 vCPUs, summing to 2.6 h.", "Together these used 83 vCPU-hours."]}}